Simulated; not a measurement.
{"film": "amorphous Ga–Zn oxide (Ga:Zn = 2:1)", "defect": "an oxygen vacancy", "method": "Plane-wave PAW DFT in VASP 6.6.1, with the potentials In_d, Ga_d_GW, Zn, O and H, at 450 eV, in a periodic amorphous cell of about 72 metal atoms, made self-consistent at the one k-point (¼, ¼, ¼). Each run begins with a rough one in PBEsol, which in a charged cell gives a BRMIX warning, as it starts from neutral atoms. Every run is a single point at a structure that r²SCAN relaxed in our DFT code, in a cell that a learned potential had quenched. A defect's structure is a minimum from a search about one site. It needn't be the lowest there, nor its charge the stable one. The cell has one defect for about 100 O, and a uniform background cancels any charge. Its O are matched to the perfect film's by the least movement, which also names any vacant site, and a distance from the defect is from the nearest of that site and its H. r²SCAN and LAK are meta-GGAs, and HSE06 is a screened hybrid. A quadrupole coupling, as NMR sees it, is C_Q = eQV_zz/h, where V_zz is the largest principal value in size of the electric field gradient at the nucleus, with the atoms at rest and no spin. η is that tensor's asymmetry, from 0 to 1, and near 1 the sign of C_Q means little. Q is 2.85783 for ²H, −25.58 for ¹⁷O, 772 for ¹¹⁵In, 107 for ⁷¹Ga and 122 for ⁶⁷Zn, in mb (Pyykkö, Mol. Phys. 116, 1328, 2018), the last good to 8%. The cores are frozen, so their polarisation is left out. The atoms described are any H, any hydroxyl's O, the nearest metal to any H on metal and, where electrons are trapped, the nearby metal or pair of metals whose spheres gain most s electrons in r²SCAN. Beside an H, those must also match the metals that hold the electrons in our DFT code. If that leaves no O or no metal, the most changed one is added, which is that within 4 Å whose 1s level the defect moves most, up or down. In, Ga and Zn count as bonded to O within 2.65, 2.35 and 2.5 Å, and to H within 2.45, 2.2 and 2.25, and H to O within 1.3.", "film's_making": "The film is modelled by 8 cubic, periodic and stoichiometric cells of 168 atoms, with no surface and no hydrogen of their own. A learned potential cooled each from a melt, at 10 K/ps from 1,900 to 700 K, at no pressure. r²SCAN relaxed the cells to zero pressure, though a cube keeps a shear stress of about 1 GPa, and aged them: it put a vacancy (neutral, and +2) or a proton at each O, or a hydride beside each metal atom, relaxed, undid that and relaxed again, and kept any form that was over 0.04 eV lower with no O–O or metal–metal bond. A wider search can still find lower ones. A sputtered or ALD film isn't made so, and its structure may differ.", "known_errors": "Against PySCF's r²SCAN with all electrons in 11 small molecules, the gradients at In, Ga and Zn were on average 10 to 12% too small with the usual potentials, and 2 to 4% with semicore ones, which free the next s and p shells. With either they were about 4% too small at O, and 3% too large at H. In four cells of amorphous InGaZnO₄, semicore potentials raised In's by 10%, Ga's by 9% and Zn's by 4%. No value here is corrected for that. In five defects' cells with the usual potentials, a cutoff of 600 eV or four k-points moved an element's in r²SCAN by under 1% on average. No larger cell was tried, and no second code has repeated a film.", "lab_check": "Against seven measured couplings of Zn, Ga and O in crystalline oxides and hydroxides, r²SCAN's median miss was 20%, which misses our bar of 15%, LAK's 20% and HSE06's 18%. r²SCAN's were 20 to 26% too small at three Ga, 43% at the one Zn, and up to 17% too large at three O. With semicore potentials, which we tried afterwards, its median miss was 18%. We found none at In or H, or in a film.", "series": "Quadrupole couplings: oxygen vacancies in amorphous Ga–Zn oxide (Ga:Zn = 2:1)", "cell": {"name": "cell 2, site 149", "atoms_with_no_defect": "Ga48 Zn24 O96", "side_Å": 12.77, "film's_density_g/cm³": 5.08}, "charge": "0", "metals_about_the_vacant_site_in_the_perfect_film": "Ga3", "atoms_within_4_Å_of_the_defect_or_described_below,_by_their_numbers_in_this_cell,_xyz_in_Å": "the vacant site: 0.00 0.00 0.00; Ga 7: -0.67 1.34 0.48; Ga 15: -1.06 -1.19 0.69; Ga 45: 1.82 -0.99 1.26; O 90: 0.01 2.27 -1.07; O 95: 1.84 -1.81 -0.43; O 102: 0.30 -1.53 2.12; Ga 25: 1.66 -0.95 -2.00; O 142: 2.35 0.73 1.34; O 108: -2.71 -0.99 -0.33; O 115: -0.02 -0.97 -2.74; O 144: -0.85 -2.88 -0.12; O 140: -0.06 2.37 1.93; O 85: -2.56 1.63 0.46; Zn 62: -2.11 -0.84 -2.12; O 73: 2.47 0.66 -2.20; Ga 40: 1.69 2.31 -1.81; O 113: -2.31 -1.01 2.27; Ga 33: -3.41 0.07 1.04; Zn 49: 0.84 -3.48 -0.55; Zn 64: -0.76 -0.47 3.64; Ga 10: 1.10 1.97 3.28", "about_this_form": ["The film doesn't go back once this defect is undone, so its changes include a lasting rearrangement."], "nuclei": [{"nucleus": "¹⁷O of atom 85", "is": "the most changed O within 4 Å", "neighbours_(and_how_many_O_each_metal_has)": "Ga at 1.87 Å (5 O), Ga at 1.92 Å (3 O), Zn at 1.93 Å (4 O)", "from_the_defect_Å": 3.07, "in_the_perfect_film": "Ga at 1.84 Å (4 O), Ga at 1.88 Å (5 O), Zn at 1.97 Å (4 O)", "moved_from_there_Å": 0.06, "in_the_perfect_film_in_r²SCAN": {"C_Q_MHz": 5.28, "η": 0.88}, "C_Q_MHz": {"r²SCAN": 4.94, "LAK": 4.68, "HSE06": 5.09}, "η": {"r²SCAN": 0.58, "LAK": 0.57, "HSE06": 0.58}}, {"nucleus": "⁷¹Ga of atom 7", "is": "a metal with a share of the trapped electrons", "neighbours": "O at 1.88, 1.92 and 1.93 Å; nearest metal Ga at 2.57 Å", "from_the_defect_Å": 1.58, "in_the_perfect_film": "O at 1.81, 1.84, 1.86 and 1.89 Å; nearest metal Ga at 3.21 Å", "moved_from_there_Å": 0.38, "s_electrons_gained_in_r²SCAN": 0.1, "in_the_perfect_film_in_r²SCAN": {"C_Q_MHz": 15.6, "η": 0.25}, "C_Q_MHz": {"r²SCAN": -13.6, "LAK": -14.9, "HSE06": -14.8}, "η": {"r²SCAN": 0.23, "LAK": 0.23, "HSE06": 0.26}}, {"nucleus": "⁷¹Ga of atom 15", "is": "a metal with a share of the trapped electrons", "neighbours": "O at 1.89, 1.95, 2.00 and 2.02 Å; nearest metal Ga at 2.57 Å", "from_the_defect_Å": 1.74, "in_the_perfect_film": "O at 1.85, 1.90, 1.94, 1.96 and 1.99 Å; nearest metal Ga at 2.75 Å", "moved_from_there_Å": 0.28, "s_electrons_gained_in_r²SCAN": 0.07, "in_the_perfect_film_in_r²SCAN": {"C_Q_MHz": 18.6, "η": 0.56}, "C_Q_MHz": {"r²SCAN": 18.4, "LAK": 18.8, "HSE06": 19.0}, "η": {"r²SCAN": 0.2, "LAK": 0.29, "HSE06": 0.25}}], "other_atoms_within_4_Å": {"columns": "the atom (and its neighbours), its distance from the defect in Å, C_Q in MHz in the perfect film in r²SCAN, the same here in r²SCAN, LAK and HSE06, and η here in r²SCAN", "rows": ["Ga 45 (4 O) 2.42 -14.4 -17.3 -17.4 -18.2 0.61", "O 90 (Ga2Zn) 2.51 5.31 5.62 5.12 5.83 0.35", "O 95 (Ga2Zn) 2.62 4.60 5.23 4.90 5.39 0.32", "O 102 (Ga2Zn2) 2.63 2.83 3.34 3.14 3.42 0.65", "Ga 25 (4 O) 2.77 25.3 23.6 23.6 24.5 0.36", "O 142 (Ga2) 2.81 5.55 -5.18 -4.92 -5.39 0.82", "O 108 (Ga2Zn) 2.91 4.95 4.92 4.62 5.04 0.84", "O 115 (Ga2Zn) 2.91 5.35 5.66 5.23 5.90 0.07", "O 144 (Ga2Zn) 3.01 4.90 5.14 4.85 5.29 0.27", "O 140 (Ga2Zn) 3.06 -5.07 4.40 -4.02 4.62 0.96", "Zn 62 (4 O) 3.11 -17.3 -19.7 -19.9 -20.5 0.89", "O 73 (Ga2Zn) 3.38 4.82 4.92 4.67 5.05 0.33", "Ga 40 (4 O) 3.39 16.1 16.5 16.4 17.1 0.39", "O 113 (Ga2Zn2) 3.39 -2.93 -3.49 -3.27 -3.61 0.42", "Ga 33 (5 O) 3.57 11.0 13.4 13.3 14.0 0.45", "Zn 49 (4 O) 3.63 25.5 24.9 25.1 25.4 0.70", "Zn 64 (5 O) 3.75 26.1 28.9 29.4 28.9 0.24", "Ga 10 (4 O) 3.98 23.3 22.0 22.3 22.9 0.63"]}, "run_times": ["r²SCAN ground state, with core levels and field gradients, in VASP, 2 runs (167 to 168 atoms): 451 to 625 s each on 16 vCPUs (AMD EPYC, Intel Xeon).", "LAK ground state, with core levels and field gradients, in VASP (167 atoms): 652 s on 16 vCPUs (AMD EPYC).", "HSE06 ground state, with core levels and field gradients, in VASP (167 atoms): 2,747 s on 16 vCPUs (AMD EPYC)."]}